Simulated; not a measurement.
{"material": "Zr₂Ga on Si(111)", "family": "metallic compounds on silicon and germanium", "design": {"semiconductor": "Si", "face": "(111)", "contact": "Zr2Ga"}, "name": "Zr₂Ga on Si(111)", "semiconductor": "Si", "semiconductor_face": "(111)", "contact": "Zr2Ga", "contact_structure": "relaxed from COD 1524521", "contact_space_group": "I4/mcm", "spin": "none, so any magnetic order is left out", "terminating_element": null, "segregated_element": null, "method": "Periodic cells of alternating semiconductor and contact, each with two interfaces and its own orientation of the contact, which takes the strain. The learned potential PET-MAD chose each cell's endings and arrangement. Our DFT code then relaxed all but the semiconductor's middle in r²SCAN (PAW, 480 eV). A barrier joins r²SCAN's Fermi level to the bulk's HSE06 band edges through the electrostatic potential in that middle, with spin–orbit coupling in the valence edge. It and the interface energy are means of the cell's two interfaces. The interface energy is against the bulk semiconductor and the strained contact, whose strain energy is the learned potential's, at the chemical potentials given, which are in the middle of any range that is left free, and against the pure element for any added atoms. That with no reservoir has each cell at the potentials that favour it least, of those that the two crystals allow. A relaxation has settled once its forces are under 0.12 eV/Å and the next step promises under 0.03 eV, or once they are under 0.35 eV/Å and two steps have gained under 0.03 eV.", "check_against_measurements": {"summary": "This method failed its comparison with measurements on such contacts. Against published barriers of 12 compound contacts on Si and Ge, half of them sputtered nitrides and most with one reading, it was 0.30 eV off (root mean square). The difference between two contacts was 0.36 eV off, which is worse than the 0.26 eV of predicting none, and had the right sign in only 7 of 18 pairs that differ by 0.2 eV or more. Three of the nitrides, including the worst miss, had an amorphous layer at the interface, which the calculation lacks, but it fails without them too. SiGe and interface energies are unchecked. So these values are this method's, and aren't known to be a real contact's.", "properties": {}}, "notes": ["every interface is clean and at 0 K; the search lets the outer 3 to 4 Å of each crystal mix, which for a reactive metal can take up most or all of the contact, as that may be only 11 Å thick", "the search is short and can miss the lowest arrangement, and the barriers have no image lowering or band bending", "the k-mesh is shifted to leave out the zone's centre, so states at a band's very edge aren't sampled; a negative barrier means that the Fermi level lies in the band, and its size is rough", "VASP supplied the band edges' small steps from the k-mesh to the true extrema, and the spin–orbit shift"], "caution": "Some of these results are doubtful; see the notes after them.", "electron_barrier_eV": 0.32, "hole_barrier_eV": 0.8, "hse06_band_gap_eV": 1.12, "interface_energy_J_per_m2": -0.11, "interface_energy_with_no_reservoir_J_per_m2": 0.25, "values_are": "means over the cells", "cells_without_a_result": 0, "barrier_standard_error_eV": 0.08, "barrier_standard_error_is": "from the 0.14 eV by which such a contact's cells usually scatter", "chemical_potentials_against_the_elements_eV": {"Si": 0.0, "Zr": -0.4, "Ga": -0.81}, "cells": [{"contact_face": "(100)", "contact_strains_percent": [-0.6, -5.6], "area_angstrom2": 102.5, "formula": "Ga18Si120Zr49", "electron_barrier_eV": 0.47, "hole_barrier_eV": 0.65, "interface_energy_J_per_m2": -0.09, "rough_electron_barriers_at_the_semiconductors_upper_and_lower_faces_from_the_field_in_its_middle_eV": [0.55, 0.39], "depth_of_the_deepest_atom_whose_bonding_differs_from_the_bulks_angstrom": 4.0, "k_mesh": [4, 2, 1], "largest_force_eV_per_angstrom": 0.055, "relaxation_settled": true, "thickest_mixed_layer_angstrom": 1.3, "contact_atoms": 67, "contact_atoms_over_3.6_angstrom_from_the_semiconductors": 42, "structure_from_the_learned_potential": {"lattice_angstrom": [[0.0, 6.662, 0.0], [-15.386, 0.0, 0.0], [-2.886, -0.32, 35.641]], "species": ["Ga", "Ga", "Ga", "Ga", "Ga", "Ga", "Zr", "Zr", "Zr", "Zr", "Zr", "Zr", "Zr", "Zr", "Zr", "Zr", "Zr", "Zr", "Si", "Si", "Si", "Si", "Si", "Si", "Si", "Si", "Si", "Si", "Si", "Si", "Zr", "Si", "Si", "Si", "Si", "Si", "Si", "Si", "Si", "Si", "Si", "Si", "Si", "Si", "Si", "Si", "Si", "Si", "Si", "Si", "Si", "Si", "Si", "Si", "Si", "Si", "Si", "Si", "Si", "Si", "Si", "Si", "Si", "Si", "Si", "Si", "Si", "Si", "Si", "Si", "Si", "Si", "Si", "Si", "Si", "Si", "Si", "Si", "Si", "Si", "Si", "Si", "Si", "Si", "Si", "Si", "Si", "Si", "Si", "Si", "Si", "Si", "Si", "Si", "Si", "Si", "Si", "Si", "Si", "Si", "Si", "Si", "Si", "Si", "Si", "Si", "Si", "Si", "Si", "Si", "Si", "Si", "Si", "Si", "Si", "Si", "Si", "Si", "Si", "Si", "Si", "Si", "Si", "Si", "Si", "Si", "Si", "Si", "Si", "Si", "Si", "Si", "Si", "Si", "Si", "Si", "Si", "Si", "Si", "Zr", "Zr", "Zr", "Zr", "Zr", "Zr", "Zr", "Zr", "Zr", "Zr", "Zr", "Zr", "Ga", "Ga", "Ga", "Ga", "Ga", "Ga", "Zr", "Zr", "Zr", "Zr", "Zr", "Zr", "Zr", "Zr", "Zr", "Zr", "Zr", "Zr", "Ga", "Ga", "Ga", "Ga", "Ga", "Ga", "Zr", "Zr", "Zr", "Zr", "Zr", "Zr", "Zr", "Zr", "Zr", "Zr", "Zr", "Zr"], "cartesian_positions_angstrom": [[-9.303, 5.157, -14.588], [-1.56, 5.154, -14.591], [-11.855, 5.204, -14.566], [-14.392, 5.188, -14.581], [-6.678, 5.168, -14.438], [-4.147, 5.182, -14.429], [-0.258, 0.872, -13.657], [-13.126, 2.852, -13.634], [-10.606, 0.909, -13.586], [-2.84, 2.842, -13.52], [-8.019, 2.87, -13.464], [-5.425, 0.881, -13.437], [-8.184, 6.358, -12.366], [-2.67, 6.211, -12.248], [-0.23, 4.117, -12.219], [-10.649, 4.141, -12.18], [-13.113, 6.216, -12.15], [-5.335, 4.193, -11.725], [-14.377, 1.829, -11.392], [-1.456, 1.827, -11.365], [-11.893, 1.856, -11.342], [-3.993, 1.843, -11.231], [-6.876, 1.919, -11.203], [-9.366, 1.952, -11.196], [-0.205, 6.46, -10.722], [-13.163, 3.841, -10.712], [-10.573, 6.446, -10.684], [-2.578, 3.855, -10.659], [-6.558, 6.431, -10.305], [-4.256, 6.407, -10.186], [-8.05, 4.148, -10.116], [-5.786, 3.331, -8.506], [-11.4, 6.619, -8.372], [-13.441, 3.394, -8.345], [-2.023, 3.419, -8.324], [-15.376, 0.021, -8.338], [-9.658, 3.24, -8.231], [-7.594, 6.548, -8.153], [-3.826, 6.665, -7.968], [-13.389, 1.118, -7.594], [-0.027, 4.463, -7.519], [-1.872, 1.18, -7.489], [-11.528, 4.439, -7.462], [-9.55, 1.041, -7.456], [-5.756, 1.17, -7.429], [-3.939, 4.413, -7.418], [-7.663, 4.327, -7.388], [-5.77, 1.11, -5.104], [-7.693, 4.442, -5.104], [-1.923, 1.11, -5.104], [-3.846, 4.442, -5.104], [-13.462, 1.11, -5.104], [0.0, 4.442, -5.104], [-9.616, 1.11, -5.104], [-11.539, 4.442, -5.104], [-3.846, 2.221, -4.318], [-5.77, 5.552, -4.318], [0.0, 2.221, -4.318], [-1.923, 5.552, -4.318], [-11.539, 2.221, -4.318], [-13.462, 5.552, -4.318], [-7.693, 2.221, -4.318], [-9.616, 5.552, -4.318], [-3.846, 2.221, -1.963], [-5.77, 5.552, -1.963], [0.0, 2.221, -1.963], [-1.923, 5.552, -1.963], [-11.539, 2.221, -1.963], [-13.462, 5.552, -1.963], [-7.693, 2.221, -1.963], [-9.616, 5.552, -1.963], [-1.923, 3.331, -1.178], [-3.846, 0.0, -1.178], [-13.462, 3.331, -1.178], [0.0, 6.662, -1.178], [-9.616, 3.331, -1.178], [-11.539, 6.662, -1.178], [-5.77, 3.331, -1.178], [-7.693, 6.662, -1.178], [-1.923, 3.331, 1.178], [-3.846, 6.662, 1.178], [-13.462, 3.331, 1.178], [0.0, 6.662, 1.178], [-9.616, 3.331, 1.178], [-11.539, 6.662, 1.178], [-5.77, 3.331, 1.178], [-7.693, 6.662, 1.178], [0.0, 4.442, 1.963], [-1.923, 1.11, 1.963], [-11.539, 4.442, 1.963], [-13.462, 1.11, 1.963], [-7.693, 4.442, 1.963], [-9.616, 1.11, 1.963], [-3.846, 4.442, 1.963], [-5.77, 1.11, 1.963], [0.0, 4.442, 4.318], [-1.923, 1.11, 4.318], [-11.539, 4.442, 4.318], [-13.462, 1.11, 4.318], [-7.693, 4.442, 4.318], [-9.616, 1.11, 4.318], [-3.846, 4.442, 4.318], [-5.77, 1.11, 4.318], [-13.462, 5.552, 5.104], [0.0, 2.221, 5.104], [-9.616, 5.552, 5.104], [-11.539, 2.221, 5.104], [-5.77, 5.552, 5.104], [-7.693, 2.221, 5.104], [-1.923, 5.552, 5.104], [-3.846, 2.221, 5.104], [-13.469, 5.544, 7.448], [-9.529, 5.574, 7.44], [-2.025, 5.57, 7.445], [-3.96, 2.224, 7.448], [-7.595, 2.223, 7.448], [-0.054, 2.215, 7.498], [-11.488, 2.213, 7.498], [-5.783, 5.572, 7.501], [-13.462, 3.316, 8.204], [-0.069, 6.607, 8.195], [-11.482, 6.607, 8.194], [-2.054, 3.34, 8.196], [-9.496, 3.346, 8.205], [-5.777, 3.397, 8.44], [-7.659, 0.051, 8.454], [-3.904, 0.05, 8.449], [-5.723, 6.131, 10.375], [-8.513, 3.522, 10.364], [-2.978, 3.528, 10.374], [-11.014, 6.163, 10.463], [-0.486, 6.159, 10.472], [-13.442, 3.622, 10.526], [-7.114, 1.47, 10.693], [-4.371, 1.48, 10.708], [-9.72, 1.507, 10.953], [-1.778, 1.509, 10.965], [-14.679, 1.557, 11.044], [-12.201, 1.557, 11.046], [-5.75, 3.71, 11.338], [-8.352, 5.91, 11.562], [-3.134, 5.913, 11.587], [-10.927, 3.806, 11.807], [-0.562, 3.802, 11.818], [-13.438, 5.962, 11.903], [-5.748, 0.555, 12.96], [-8.303, 2.487, 13.066], [-3.19, 2.494, 13.076], [-10.875, 0.543, 13.232], [-0.61, 0.544, 13.234], [-13.433, 2.519, 13.288], [-7.016, 4.854, 13.954], [-4.48, 4.85, 13.958], [-9.562, 4.85, 14.08], [-1.923, 4.856, 14.079], [-12.139, 4.857, 14.191], [-14.723, 4.857, 14.189], [-10.831, 2.564, 15.287], [-0.657, 2.568, 15.264], [-5.761, 2.555, 15.164], [-13.428, 0.483, 15.314], [-3.232, 0.482, 15.194], [-8.276, 0.482, 15.21], [-10.822, 5.868, 16.552], [-0.652, 5.868, 16.529], [-5.76, 5.859, 16.439], [-13.428, 3.844, 16.57], [-3.23, 3.837, 16.464], [-8.274, 3.838, 16.485], [-12.13, 1.523, 17.647], [-1.928, 1.522, 17.576], [-7.024, 1.515, 17.593], [-14.727, 1.528, 17.607], [-4.489, 1.519, 17.57], [-9.561, 1.523, 17.638], [-13.435, 5.868, 18.677], [-3.218, 5.86, 18.642], [-8.292, 5.858, 18.728], [-0.638, 3.846, 18.656], [-5.771, 3.838, 18.676], [-10.834, 3.845, 18.709], [-13.456, 2.567, 19.96], [-3.191, 2.554, 19.927], [-8.292, 2.573, 20.016], [-0.627, 0.497, 19.926], [-5.776, 0.502, 19.984], [-10.84, 0.513, 20.032]]}, "structure_relaxed_in_r2scan": {"lattice_angstrom": [[0.0, 6.662, 0.0], [-15.386, 0.0, 0.0], [-2.824, -0.322, 35.648]], "species": ["Ga", "Ga", "Ga", "Ga", "Ga", "Ga", "Zr", "Zr", "Zr", "Zr", "Zr", "Zr", "Zr", "Zr", "Zr", "Zr", "Zr", "Zr", "Si", "Si", "Si", "Si", "Si", "Si", "Si", "Si", "Si", "Si", "Si", "Si", "Zr", "Si", "Si", "Si", "Si", "Si", "Si", "Si", "Si", "Si", "Si", "Si", "Si", "Si", "Si", "Si", "Si", "Si", "Si", "Si", "Si", "Si", "Si", "Si", "Si", "Si", "Si", "Si", "Si", "Si", "Si", "Si", "Si", "Si", "Si", "Si", "Si", "Si", "Si", "Si", "Si", "Si", "Si", "Si", "Si", "Si", "Si", "Si", "Si", "Si", "Si", "Si", "Si", "Si", "Si", "Si", "Si", "Si", "Si", "Si", "Si", "Si", "Si", "Si", "Si", "Si", "Si", "Si", "Si", "Si", "Si", "Si", "Si", "Si", "Si", "Si", "Si", "Si", "Si", "Si", "Si", "Si", "Si", "Si", "Si", "Si", "Si", "Si", "Si", "Si", "Si", "Si", "Si", "Si", "Si", "Si", "Si", "Si", "Si", "Si", "Si", "Si", "Si", "Si", "Si", "Si", "Si", "Si", "Si", "Zr", "Zr", "Zr", "Zr", "Zr", "Zr", "Zr", "Zr", "Zr", "Zr", "Zr", "Zr", "Ga", "Ga", "Ga", "Ga", "Ga", "Ga", "Zr", "Zr", "Zr", "Zr", "Zr", "Zr", "Zr", "Zr", "Zr", "Zr", "Zr", "Zr", "Ga", "Ga", "Ga", "Ga", "Ga", "Ga", "Zr", "Zr", "Zr", "Zr", "Zr", "Zr", "Zr", "Zr", "Zr", "Zr", "Zr", "Zr"], "cartesian_positions_angstrom": [[-9.296, 5.128, -14.569], [-1.584, 5.138, -14.546], [-11.86, 5.181, -14.552], [-14.404, 5.169, -14.558], [-6.668, 5.15, -14.371], [-4.165, 5.166, -14.351], [-0.256, 0.847, -13.634], [-13.121, 2.836, -13.654], [-10.597, 0.87, -13.599], [-2.849, 2.831, -13.475], [-8.012, 2.852, -13.444], [-5.428, 0.878, -13.352], [-8.2, 6.322, -12.362], [-2.678, 6.248, -12.244], [-0.229, 4.103, -12.21], [-10.666, 4.116, -12.164], [-13.12, 6.223, -12.146], [-5.348, 4.152, -11.68], [-14.364, 1.827, -11.376], [-1.445, 1.83, -11.341], [-11.885, 1.851, -11.347], [-3.974, 1.856, -11.17], [-6.904, 1.91, -11.134], [-9.376, 1.918, -11.192], [-0.215, 6.456, -10.718], [-13.152, 3.843, -10.702], [-10.554, 6.457, -10.684], [-2.587, 3.877, -10.633], [-6.588, 6.406, -10.269], [-4.279, 6.371, -10.188], [-8.063, 4.142, -10.109], [-5.796, 3.346, -8.516], [-11.41, 6.623, -8.376], [-13.453, 3.399, -8.339], [-2.038, 3.433, -8.314], [-15.383, 0.019, -8.335], [-9.699, 3.282, -8.235], [-7.596, 6.57, -8.112], [-3.833, 6.661, -7.967], [-13.395, 1.114, -7.598], [-0.036, 4.464, -7.516], [-1.88, 1.178, -7.493], [-11.55, 4.454, -7.449], [-9.562, 1.076, -7.468], [-5.754, 1.193, -7.422], [-3.963, 4.41, -7.41], [-7.675, 4.329, -7.39], [-5.77, 1.11, -5.104], [-7.693, 4.442, -5.104], [-1.923, 1.11, -5.104], [-3.846, 4.442, -5.104], [-13.462, 1.11, -5.104], [0.0, 4.442, -5.104], [-9.616, 1.11, -5.104], [-11.539, 4.442, -5.104], [-3.846, 2.221, -4.318], [-5.77, 5.552, -4.318], [0.0, 2.221, -4.318], [-1.923, 5.552, -4.318], [-11.539, 2.221, -4.318], [-13.462, 5.552, -4.318], [-7.693, 2.221, -4.318], [-9.616, 5.552, -4.318], [-3.846, 2.221, -1.963], [-5.77, 5.552, -1.963], [0.0, 2.221, -1.963], [-1.923, 5.552, -1.963], [-11.539, 2.221, -1.963], [-13.462, 5.552, -1.963], [-7.693, 2.221, -1.963], [-9.616, 5.552, -1.963], [-1.923, 3.331, -1.178], [-3.846, 0.0, -1.178], [-13.462, 3.331, -1.178], [0.0, 6.662, -1.178], [-9.616, 3.331, -1.178], [-11.539, 6.662, -1.178], [-5.77, 3.331, -1.178], [-7.693, 6.662, -1.178], [-1.923, 3.331, 1.178], [-3.846, 6.662, 1.178], [-13.462, 3.331, 1.178], [0.0, 6.662, 1.178], [-9.616, 3.331, 1.178], [-11.539, 6.662, 1.178], [-5.77, 3.331, 1.178], [-7.693, 6.662, 1.178], [0.0, 4.442, 1.963], [-1.923, 1.11, 1.963], [-11.539, 4.442, 1.963], [-13.462, 1.11, 1.963], [-7.693, 4.442, 1.963], [-9.616, 1.11, 1.963], [-3.846, 4.442, 1.963], [-5.77, 1.11, 1.963], [0.0, 4.442, 4.318], [-1.923, 1.11, 4.318], [-11.539, 4.442, 4.318], [-13.462, 1.11, 4.318], [-7.693, 4.442, 4.318], [-9.616, 1.11, 4.318], [-3.846, 4.442, 4.318], [-5.77, 1.11, 4.318], [-13.462, 5.552, 5.104], [0.0, 2.221, 5.104], [-9.616, 5.552, 5.104], [-11.539, 2.221, 5.104], [-5.77, 5.552, 5.104], [-7.693, 2.221, 5.104], [-1.923, 5.552, 5.104], [-3.846, 2.221, 5.104], [-13.508, 5.558, 7.468], [-9.581, 5.593, 7.44], [-2.069, 5.563, 7.466], [-3.999, 2.254, 7.451], [-7.601, 2.237, 7.421], [-0.066, 2.224, 7.525], [-11.503, 2.226, 7.513], [-5.908, 5.541, 7.417], [-13.473, 3.335, 8.238], [-0.112, 6.607, 8.246], [-11.522, 6.616, 8.227], [-2.072, 3.337, 8.228], [-9.497, 3.357, 8.189], [-5.81, 3.417, 8.432], [-7.714, 0.074, 8.401], [-4.067, 0.017, 8.242], [-5.314, 6.138, 10.312], [-8.468, 3.51, 10.333], [-2.888, 3.565, 10.451], [-10.963, 6.12, 10.484], [-0.43, 6.119, 10.548], [-13.391, 3.603, 10.579], [-7.007, 1.416, 10.613], [-4.175, 1.525, 10.906], [-9.685, 1.478, 10.966], [-1.719, 1.491, 11.076], [-14.614, 1.529, 11.131], [-12.142, 1.537, 11.113], [-5.664, 3.717, 11.364], [-8.272, 5.881, 11.558], [-2.978, 5.903, 11.861], [-10.877, 3.78, 11.888], [-0.48, 3.764, 11.958], [-13.378, 5.946, 12.014], [-5.676, 0.539, 12.951], [-8.202, 2.446, 13.012], [-3.12, 2.492, 13.247], [-10.782, 0.516, 13.285], [-0.536, 0.516, 13.356], [-13.348, 2.521, 13.382], [-6.946, 4.824, 13.896], [-4.444, 4.836, 14.025], [-9.464, 4.814, 14.089], [-1.851, 4.824, 14.223], [-12.052, 4.847, 14.268], [-14.644, 4.844, 14.29], [-10.713, 2.553, 15.326], [-0.571, 2.561, 15.365], [-5.75, 2.532, 15.226], [-13.341, 0.461, 15.381], [-3.21, 0.456, 15.279], [-8.169, 0.455, 15.226], [-10.685, 5.847, 16.578], [-0.585, 5.864, 16.6], [-5.743, 5.839, 16.489], [-13.34, 3.812, 16.629], [-3.233, 3.814, 16.541], [-8.185, 3.815, 16.514], [-12.031, 1.499, 17.686], [-1.892, 1.503, 17.635], [-6.973, 1.482, 17.651], [-14.661, 1.507, 17.659], [-4.462, 1.5, 17.632], [-9.478, 1.491, 17.674], [-13.339, 5.866, 18.724], [-3.213, 5.854, 18.708], [-8.218, 5.837, 18.798], [-0.584, 3.813, 18.712], [-5.76, 3.809, 18.759], [-10.721, 3.812, 18.754], [-13.375, 2.552, 19.971], [-3.164, 2.546, 19.965], [-8.228, 2.543, 20.076], [-0.571, 0.466, 19.951], [-5.747, 0.486, 20.068], [-10.738, 0.491, 20.092]]}}, {"contact_face": "(100)", "contact_strains_percent": [6.2, -0.6], "area_angstrom2": 76.9, "formula": "Ga12Si100Zr36", "electron_barrier_eV": 0.25, "hole_barrier_eV": 0.87, "interface_energy_J_per_m2": -0.29, "depth_of_the_deepest_atom_whose_bonding_differs_from_the_bulks_angstrom": 4.0, "k_mesh": [4, 2, 1], "largest_force_eV_per_angstrom": 0.051, "relaxation_settled": true, "thickest_mixed_layer_angstrom": 1.8, "contact_atoms": 48, "contact_atoms_over_3.6_angstrom_from_the_semiconductors": 28, "structure_from_the_learned_potential": {"lattice_angstrom": [[0.0, 6.662, 0.0], [-11.539, 0.0, 0.0], [-0.173, -1.911, 38.688]], "species": ["Ga", "Ga", "Ga", "Ga", "Zr", "Zr", "Zr", "Zr", "Zr", "Zr", "Zr", "Zr", "Si", "Si", "Si", "Si", "Si", "Si", "Si", "Si", "Si", "Si", "Zr", "Zr", "Si", "Si", "Si", "Si", "Si", "Si", "Si", "Si", "Si", "Si", "Si", "Si", "Si", "Si", "Si", "Si", "Si", "Si", "Si", "Si", "Si", "Si", "Si", "Si", "Si", "Si", "Si", "Si", "Si", "Si", "Si", "Si", "Si", "Si", "Si", "Si", "Si", "Si", "Si", "Si", "Si", "Si", "Si", "Si", "Si", "Si", "Si", "Si", "Si", "Si", "Si", "Si", "Si", "Si", "Si", "Si", "Si", "Si", "Si", "Si", "Si", "Si", "Si", "Si", "Si", "Si", "Si", "Si", "Si", "Si", "Si", "Si", "Si", "Si", "Si", "Si", "Si", "Si", "Si", "Si", "Si", "Si", "Si", "Si", "Zr", "Zr", "Si", "Si", "Si", "Si", "Si", "Si", "Zr", "Zr", "Zr", "Zr", "Zr", "Zr", "Zr", "Zr", "Ga", "Ga", "Ga", "Ga", "Zr", "Zr", "Zr", "Zr", "Zr", "Zr", "Zr", "Zr", "Ga", "Ga", "Ga", "Ga", "Zr", "Zr", "Zr", "Zr", "Zr", "Zr", "Zr", "Zr"], "cartesian_positions_angstrom": [[-5.802, 5.262, -14.979], [-8.688, 5.27, -14.948], [0.069, 5.286, -14.939], [-3.136, 5.371, -14.923], [-7.205, 0.939, -14.093], [-1.448, 0.948, -14.069], [-4.417, 2.927, -13.97], [-10.137, 3.052, -13.741], [-1.67, 4.392, -12.84], [-9.971, 6.366, -12.688], [-7.138, 4.316, -12.673], [-4.667, 6.31, -12.558], [-8.395, 2.014, -11.934], [-2.884, 1.667, -11.875], [-0.364, 2.274, -11.814], [-5.935, 1.92, -11.768], [-0.838, 0.032, -11.443], [-7.492, 6.6, -11.053], [-9.234, 4.08, -11.049], [-5.252, 3.912, -10.598], [-2.947, 6.027, -10.555], [-2.871, 3.472, -10.43], [-0.166, 4.45, -10.114], [-10.136, 1.291, -10.091], [-7.643, 0.012, -8.499], [-9.609, 3.368, -8.333], [-5.753, 3.407, -8.313], [-3.728, 6.573, -8.315], [-1.986, 3.253, -8.208], [-11.522, 6.606, -8.186], [-5.714, 1.12, -7.607], [-7.69, 4.489, -7.52], [-9.532, 1.078, -7.439], [-1.89, 1.05, -7.433], [-11.535, 4.386, -7.407], [-3.853, 4.431, -7.398], [-5.77, 1.11, -5.104], [-7.693, 4.442, -5.104], [-1.923, 1.11, -5.104], [-3.846, 4.442, -5.104], [-9.616, 1.11, -5.104], [0.0, 4.442, -5.104], [-3.846, 2.221, -4.318], [-5.77, 5.552, -4.318], [0.0, 2.221, -4.318], [-1.923, 5.552, -4.318], [-7.693, 2.221, -4.318], [-9.616, 5.552, -4.318], [-3.846, 2.221, -1.963], [-5.77, 5.552, -1.963], [0.0, 2.221, -1.963], [-1.923, 5.552, -1.963], [-7.693, 2.221, -1.963], [-9.616, 5.552, -1.963], [-1.923, 3.331, -1.178], [-3.846, 6.662, -1.178], [-9.616, 3.331, -1.178], [0.0, 6.662, -1.178], [-5.77, 3.331, -1.178], [-7.693, 6.662, -1.178], [-1.923, 3.331, 1.178], [-3.846, 6.662, 1.178], [-9.616, 3.331, 1.178], [0.0, 6.662, 1.178], [-5.77, 3.331, 1.178], [-7.693, 6.662, 1.178], [0.0, 4.442, 1.963], [-1.923, 1.11, 1.963], [-7.693, 4.442, 1.963], [-9.616, 1.11, 1.963], [-3.846, 4.442, 1.963], [-5.77, 1.11, 1.963], [0.0, 4.442, 4.318], [-1.923, 1.11, 4.318], [-7.693, 4.442, 4.318], [-9.616, 1.11, 4.318], [-3.846, 4.442, 4.318], [-5.77, 1.11, 4.318], [-9.616, 5.552, 5.104], [0.0, 2.221, 5.104], [-5.77, 5.552, 5.104], [-7.693, 2.221, 5.104], [-1.923, 5.552, 5.104], [-3.846, 2.221, 5.104], [-1.93, 5.551, 7.442], [-3.855, 2.244, 7.453], [-7.712, 2.203, 7.458], [-11.532, 2.248, 7.471], [-5.795, 5.54, 7.472], [-9.608, 5.526, 7.476], [-3.855, 0.013, 8.172], [-11.537, 0.01, 8.192], [-5.804, 3.303, 8.245], [-1.925, 3.348, 8.253], [-7.712, 0.0, 8.28], [-9.6, 3.312, 8.31], [-3.784, 6.622, 10.494], [-0.034, 6.656, 10.527], [-5.816, 3.292, 10.598], [-1.92, 3.38, 10.61], [-7.759, 6.633, 10.659], [-9.571, 3.342, 10.699], [-3.903, 4.438, 11.32], [-5.667, 0.956, 11.353], [-1.973, 1.184, 11.389], [-11.526, 4.432, 11.502], [-9.745, 1.093, 11.581], [-7.655, 4.488, 11.64], [-7.51, 2.03, 12.764], [-0.306, 6.613, 13.185], [-4.494, 4.616, 13.566], [-10.341, 4.501, 13.682], [-1.768, 2.078, 13.708], [-5.709, 0.111, 13.802], [-9.14, -0.009, 13.898], [-3.031, 0.008, 14.051], [-7.39, 4.574, 14.565], [-1.714, 4.451, 14.856], [-10.437, 2.167, 14.845], [-4.449, 2.284, 14.867], [-7.408, 1.027, 15.811], [-10.422, 5.702, 16.136], [-4.539, 5.689, 16.163], [-1.648, 0.959, 16.201], [-8.836, 3.354, 16.912], [-6.082, 3.358, 16.949], [-0.272, 3.351, 17.094], [-3.068, 3.355, 17.11], [-1.653, 5.596, 18.218], [-7.466, 5.637, 18.06], [-10.328, 1.131, 18.146], [-4.597, 1.138, 18.144], [-10.275, 4.407, 19.32], [-4.613, 4.415, 19.323], [-1.67, 2.317, 19.427], [-7.471, 2.345, 19.31], [-0.192, 0.026, 20.441], [-6.062, 0.042, 20.334], [-3.126, 0.027, 20.396], [-8.874, 0.033, 20.374], [-4.572, 2.314, 21.414], [-10.29, 2.324, 21.432], [-1.669, 4.416, 21.515], [-7.475, 4.41, 21.422], [-1.712, 1.163, 22.646], [-7.436, 1.111, 22.621], [-4.639, 5.682, 22.592], [-10.286, 5.687, 22.705]]}, "structure_relaxed_in_r2scan": {"lattice_angstrom": [[0.0, 6.662, 0.0], [-11.539, 0.0, 0.0], [-0.142, -1.924, 38.548]], "species": ["Ga", "Ga", "Ga", "Ga", "Zr", "Zr", "Zr", "Zr", "Zr", "Zr", "Zr", "Zr", "Si", "Si", "Si", "Si", "Si", "Si", "Si", "Si", "Si", "Si", "Zr", "Zr", "Si", "Si", "Si", "Si", "Si", "Si", "Si", "Si", "Si", "Si", "Si", "Si", "Si", "Si", "Si", "Si", "Si", "Si", "Si", "Si", "Si", "Si", "Si", "Si", "Si", "Si", "Si", "Si", "Si", "Si", "Si", "Si", "Si", "Si", "Si", "Si", "Si", "Si", "Si", "Si", "Si", "Si", "Si", "Si", "Si", "Si", "Si", "Si", "Si", "Si", "Si", "Si", "Si", "Si", "Si", "Si", "Si", "Si", "Si", "Si", "Si", "Si", "Si", "Si", "Si", "Si", "Si", "Si", "Si", "Si", "Si", "Si", "Si", "Si", "Si", "Si", "Si", "Si", "Si", "Si", "Si", "Si", "Si", "Si", "Zr", "Zr", "Si", "Si", "Si", "Si", "Si", "Si", "Zr", "Zr", "Zr", "Zr", "Zr", "Zr", "Zr", "Zr", "Ga", "Ga", "Ga", "Ga", "Zr", "Zr", "Zr", "Zr", "Zr", "Zr", "Zr", "Zr", "Ga", "Ga", "Ga", "Ga", "Zr", "Zr", "Zr", "Zr", "Zr", "Zr", "Zr", "Zr"], "cartesian_positions_angstrom": [[-5.806, 5.274, -14.961], [-8.704, 5.288, -14.934], [0.052, 5.306, -14.933], [-3.151, 5.363, -14.915], [-7.21, 0.939, -14.038], [-1.463, 0.988, -14.032], [-4.395, 2.944, -13.853], [-10.126, 3.061, -13.754], [-1.636, 4.462, -12.82], [-10.004, 6.399, -12.686], [-7.162, 4.316, -12.679], [-4.671, 6.343, -12.546], [-8.424, 2.024, -11.902], [-2.862, 1.589, -11.783], [-0.352, 2.323, -11.792], [-5.977, 1.896, -11.706], [-0.833, 0.081, -11.391], [-7.563, 6.564, -11.041], [-9.236, 4.132, -11.042], [-5.212, 3.918, -10.633], [-2.947, 6.022, -10.528], [-2.845, 3.457, -10.454], [-0.154, 4.491, -10.095], [-10.156, 1.261, -10.079], [-7.657, -0.004, -8.514], [-9.635, 3.36, -8.342], [-5.748, 3.403, -8.344], [-3.726, 6.573, -8.302], [-1.981, 3.25, -8.223], [-11.52, 6.61, -8.136], [-5.73, 1.111, -7.622], [-7.703, 4.47, -7.536], [-9.54, 1.097, -7.426], [-1.889, 1.06, -7.422], [-11.522, 4.39, -7.387], [-3.847, 4.419, -7.401], [-5.77, 1.11, -5.104], [-7.693, 4.442, -5.104], [-1.923, 1.11, -5.104], [-3.846, 4.442, -5.104], [-9.616, 1.11, -5.104], [0.0, 4.442, -5.104], [-3.846, 2.221, -4.318], [-5.77, 5.552, -4.318], [0.0, 2.221, -4.318], [-1.923, 5.552, -4.318], [-7.693, 2.221, -4.318], [-9.616, 5.552, -4.318], [-3.846, 2.221, -1.963], [-5.77, 5.552, -1.963], [0.0, 2.221, -1.963], [-1.923, 5.552, -1.963], [-7.693, 2.221, -1.963], [-9.616, 5.552, -1.963], [-1.923, 3.331, -1.178], [-3.846, 6.662, -1.178], [-9.616, 3.331, -1.178], [0.0, 6.662, -1.178], [-5.77, 3.331, -1.178], [-7.693, 6.662, -1.178], [-1.923, 3.331, 1.178], [-3.846, 6.662, 1.178], [-9.616, 3.331, 1.178], [0.0, 6.662, 1.178], [-5.77, 3.331, 1.178], [-7.693, 6.662, 1.178], [0.0, 4.442, 1.963], [-1.923, 1.11, 1.963], [-7.693, 4.442, 1.963], [-9.616, 1.11, 1.963], [-3.846, 4.442, 1.963], [-5.77, 1.11, 1.963], [0.0, 4.442, 4.318], [-1.923, 1.11, 4.318], [-7.693, 4.442, 4.318], [-9.616, 1.11, 4.318], [-3.846, 4.442, 4.318], [-5.77, 1.11, 4.318], [-9.616, 5.552, 5.104], [0.0, 2.221, 5.104], [-5.77, 5.552, 5.104], [-7.693, 2.221, 5.104], [-1.923, 5.552, 5.104], [-3.846, 2.221, 5.104], [-1.933, 5.552, 7.45], [-3.862, 2.244, 7.452], [-7.725, 2.208, 7.455], [-11.547, 2.245, 7.476], [-5.794, 5.542, 7.47], [-9.618, 5.524, 7.478], [-3.856, 0.014, 8.184], [-11.545, 0.007, 8.217], [-5.814, 3.304, 8.237], [-1.941, 3.345, 8.26], [-7.717, -0.004, 8.271], [-9.615, 3.309, 8.313], [-3.799, 6.633, 10.513], [-0.069, 6.624, 10.559], [-5.832, 3.307, 10.587], [-1.935, 3.375, 10.624], [-7.782, 6.633, 10.644], [-9.627, 3.318, 10.707], [-3.918, 4.445, 11.333], [-5.699, 0.99, 11.329], [-1.998, 1.186, 11.433], [-11.563, 4.413, 11.578], [-9.735, 1.065, 11.6], [-7.687, 4.474, 11.613], [-7.54, 2.059, 12.821], [-0.256, 6.605, 13.228], [-4.51, 4.655, 13.589], [-10.189, 4.498, 13.672], [-1.704, 2.13, 13.702], [-5.671, 0.143, 13.824], [-9.101, -0.022, 13.97], [-3.022, 0.037, 14.042], [-7.333, 4.557, 14.612], [-1.729, 4.477, 14.867], [-10.398, 2.178, 14.864], [-4.423, 2.298, 14.848], [-7.356, 1.043, 15.852], [-10.407, 5.667, 16.155], [-4.523, 5.695, 16.206], [-1.625, 0.973, 16.175], [-8.821, 3.37, 16.939], [-6.018, 3.362, 16.977], [-0.264, 3.346, 17.093], [-3.071, 3.345, 17.111], [-1.642, 5.585, 18.161], [-7.429, 5.622, 18.05], [-10.319, 1.129, 18.101], [-4.591, 1.12, 18.116], [-10.277, 4.413, 19.333], [-4.582, 4.424, 19.312], [-1.665, 2.316, 19.396], [-7.441, 2.332, 19.312], [-0.221, 0.041, 20.382], [-6.049, 0.037, 20.316], [-3.094, 0.029, 20.348], [-8.838, 0.038, 20.32], [-4.551, 2.293, 21.326], [-10.269, 2.317, 21.321], [-1.66, 4.408, 21.428], [-7.443, 4.396, 21.332], [-1.726, 1.152, 22.617], [-7.431, 1.115, 22.592], [-4.599, 5.694, 22.553], [-10.27, 5.684, 22.588]]}}, {"contact_face": "(101)", "contact_strains_percent": [4.0, -0.6], "area_angstrom2": 89.7, "formula": "Ga17Si108Zr39", "electron_barrier_eV": 0.23, "hole_barrier_eV": 0.88, "interface_energy_J_per_m2": 0.04, "depth_of_the_deepest_atom_whose_bonding_differs_from_the_bulks_angstrom": 3.9, "k_mesh": [4, 2, 1], "largest_force_eV_per_angstrom": 0.063, "relaxation_settled": true, "thickest_mixed_layer_angstrom": 2.9, "contact_atoms": 56, "contact_atoms_over_3.6_angstrom_from_the_semiconductors": 28, "structure_from_the_learned_potential": {"lattice_angstrom": [[0.0, 6.662, 0.0], [-13.463, -3.331, 0.0], [-3.766, -1.797, 36.63]], "species": ["Zr", "Zr", "Zr", "Ga", "Ga", "Ga", "Zr", "Zr", "Zr", "Zr", "Si", "Ga", "Ga", "Zr", "Zr", "Zr", "Zr", "Zr", "Si", "Si", "Si", "Si", "Si", "Si", "Si", "Si", "Si", "Si", "Zr", "Si", "Si", "Si", "Si", "Si", "Si", "Si", "Si", "Si", "Si", "Si", "Si", "Si", "Si", "Si", "Si", "Si", "Si", "Si", "Si", "Si", "Si", "Si", "Si", "Si", "Si", "Si", "Si", "Si", "Si", "Si", "Si", "Si", "Si", "Si", "Si", "Si", "Si", "Si", "Si", "Si", "Si", "Si", "Si", "Si", "Si", "Si", "Si", "Si", "Si", "Si", "Si", "Si", "Si", "Si", "Si", "Si", "Si", "Si", "Si", "Si", "Si", "Si", "Si", "Si", "Si", "Si", "Si", "Si", "Si", "Si", "Si", "Si", "Si", "Si", "Si", "Si", "Si", "Si", "Si", "Si", "Si", "Si", "Si", "Zr", "Si", "Zr", "Si", "Si", "Si", "Si", "Si", "Si", "Si", "Si", "Si", "Si", "Si", "Si", "Zr", "Zr", "Zr", "Ga", "Ga", "Zr", "Zr", "Ga", "Zr", "Zr", "Zr", "Zr", "Ga", "Ga", "Ga", "Zr", "Zr", "Zr", "Zr", "Zr", "Zr", "Ga", "Ga", "Ga", "Zr", "Zr", "Zr", "Zr", "Zr", "Zr", "Ga", "Ga", "Ga", "Zr", "Zr", "Zr"], "cartesian_positions_angstrom": [[-7.719, 2.264, -15.361], [-12.222, -1.115, -15.282], [-3.278, 5.554, -15.308], [-6.036, -0.052, -14.974], [-1.568, 3.24, -14.795], [-10.503, 3.191, -14.801], [-8.806, -1.11, -14.749], [-4.26, 2.2, -14.599], [-13.263, 2.201, -14.516], [-6.079, 4.425, -13.112], [-4.318, -0.143, -13.007], [-13.261, -0.175, -12.905], [-8.625, 3.193, -12.865], [-1.614, 0.953, -12.701], [-10.64, 0.958, -12.665], [-6.671, 1.14, -12.405], [-11.289, -2.364, -12.305], [-2.565, 4.412, -12.309], [-8.606, -0.951, -12.183], [-13.255, 2.227, -11.852], [-4.015, 2.027, -11.852], [-3.332, -0.054, -10.748], [-5.283, 3.492, -10.669], [-9.782, 2.61, -10.584], [-1.091, 2.946, -10.529], [-12.09, -0.338, -10.503], [-13.348, -2.494, -10.425], [-8.408, 0.638, -10.465], [-7.758, 4.332, -10.137], [-3.802, 0.007, -8.387], [-5.682, 3.317, -8.32], [-1.859, 3.314, -8.284], [-9.691, 3.276, -8.249], [-11.567, 0.001, -8.234], [0.002, 0.067, -8.208], [-7.751, 0.008, -8.261], [-5.748, 1.08, -7.531], [-3.786, 4.466, -7.513], [-13.458, 1.145, -7.463], [-1.934, 1.126, -7.443], [-7.693, 4.392, -7.46], [-9.654, 1.078, -7.425], [-11.543, -2.193, -7.42], [-7.693, 4.442, -5.104], [-3.846, 4.442, -5.104], [-5.77, 1.11, -5.104], [0.0, 4.442, -5.104], [-1.923, 1.11, -5.104], [-9.616, 1.11, -5.104], [-11.539, -2.221, -5.104], [-5.77, -1.11, -4.318], [-1.923, 5.552, -4.318], [-3.846, 2.221, -4.318], [-11.539, 2.221, -4.318], [0.0, 2.221, -4.318], [-7.693, 2.221, -4.318], [-9.616, -1.11, -4.318], [-5.77, -1.11, -1.963], [-1.923, 5.552, -1.963], [-3.846, 2.221, -1.963], [-11.539, 2.221, -1.963], [0.0, 2.221, -1.963], [-7.693, 2.221, -1.963], [-9.616, -1.11, -1.963], [-3.846, 0.0, -1.178], [0.0, 6.662, -1.178], [-1.923, 3.331, -1.178], [-9.616, 3.331, -1.178], [-11.539, 0.0, -1.178], [-5.77, 3.331, -1.178], [-7.693, 0.0, -1.178], [-3.846, 0.0, 1.178], [0.0, 6.662, 1.178], [-1.923, 3.331, 1.178], [-9.616, 3.331, 1.178], [-11.539, 0.0, 1.178], [-5.77, 3.331, 1.178], [-7.693, 0.0, 1.178], [-1.923, 1.11, 1.963], [-11.539, -2.221, 1.963], [0.0, 4.442, 1.963], [-7.693, 4.442, 1.963], [-9.616, 1.11, 1.963], [-3.846, 4.442, 1.963], [-5.77, 1.11, 1.963], [-1.923, 1.11, 4.318], [-11.539, -2.221, 4.318], [0.0, 4.442, 4.318], [-7.693, 4.442, 4.318], [-9.616, 1.11, 4.318], [-3.846, 4.442, 4.318], [-5.77, 1.11, 4.318], [0.0, 2.221, 5.104], [-9.616, -1.11, 5.104], [-11.539, 2.221, 5.104], [-5.77, -1.11, 5.104], [-7.693, 2.221, 5.104], [-1.923, 5.552, 5.104], [-3.846, 2.221, 5.104], [-1.887, 5.513, 7.415], [-11.522, 2.161, 7.431], [-3.9, 2.203, 7.426], [-13.468, -1.119, 7.451], [-5.829, -1.142, 7.466], [-7.741, 2.19, 7.497], [-9.599, -1.174, 7.57], [-3.855, -0.039, 8.076], [-1.973, 3.289, 8.172], [-13.378, 3.35, 8.244], [-5.816, 3.294, 8.278], [-11.556, -0.034, 8.278], [-9.664, 3.226, 8.398], [-7.678, 0.005, 8.409], [-2.037, 0.111, 10.098], [-2.516, 4.125, 10.302], [-5.015, -1.115, 10.368], [-11.737, 0.508, 10.557], [-12.624, -3.107, 10.636], [-6.007, 2.974, 10.596], [-10.348, 2.684, 10.686], [-7.59, -0.126, 10.831], [-9.12, -1.854, 11.201], [-4.425, 1.327, 11.255], [-0.369, 4.818, 11.276], [-2.218, 2.26, 11.63], [-7.631, 2.422, 12.242], [-12.19, -0.972, 12.374], [-3.211, -0.868, 12.5], [-9.656, 0.453, 12.598], [-0.617, 0.39, 12.952], [-4.824, 3.6, 12.927], [-7.664, -1.881, 13.341], [-12.207, 1.546, 13.436], [-10.266, 3.69, 13.357], [-5.894, 0.28, 13.38], [-3.28, 1.422, 13.696], [-1.347, 3.717, 13.743], [-7.615, 2.442, 15.013], [-12.128, -0.86, 15.071], [-3.159, -0.895, 15.224], [-10.357, 1.436, 15.315], [-5.904, 4.772, 15.357], [-1.41, 1.428, 15.519], [-8.666, -0.875, 15.756], [-13.176, 2.434, 15.878], [-4.211, 2.499, 15.987], [-5.971, 0.413, 17.09], [-10.43, 3.765, 17.034], [-1.469, 3.754, 17.173], [-4.235, 4.796, 17.641], [-8.695, 1.462, 17.464], [-13.167, -1.876, 17.546], [-6.968, 3.766, 17.887], [-11.436, 0.455, 17.878], [-2.487, 0.442, 18.011], [-4.246, 2.432, 19.313], [-8.7, -0.87, 19.166], [-13.216, 2.431, 19.229], [-2.517, 4.763, 19.683], [-6.992, 1.441, 19.597], [-11.453, -1.859, 19.543], [-5.275, -0.858, 20.091], [-9.738, 2.474, 19.998], [-0.782, 2.469, 20.046]]}, "structure_relaxed_in_r2scan": {"lattice_angstrom": [[0.0, 6.662, 0.0], [-13.463, -3.331, 0.0], [-3.657, -1.798, 36.573]], "species": ["Zr", "Zr", "Zr", "Ga", "Ga", "Ga", "Zr", "Zr", "Zr", "Zr", "Si", "Ga", "Ga", "Zr", "Zr", "Zr", "Zr", "Zr", "Si", "Si", "Si", "Si", "Si", "Si", "Si", "Si", "Si", "Si", "Zr", "Si", "Si", "Si", "Si", "Si", "Si", "Si", "Si", "Si", "Si", "Si", "Si", "Si", "Si", "Si", "Si", "Si", "Si", "Si", "Si", "Si", "Si", "Si", "Si", "Si", "Si", "Si", "Si", "Si", "Si", "Si", "Si", "Si", "Si", "Si", "Si", "Si", "Si", "Si", "Si", "Si", "Si", "Si", "Si", "Si", "Si", "Si", "Si", "Si", "Si", "Si", "Si", "Si", "Si", "Si", "Si", "Si", "Si", "Si", "Si", "Si", "Si", "Si", "Si", "Si", "Si", "Si", "Si", "Si", "Si", "Si", "Si", "Si", "Si", "Si", "Si", "Si", "Si", "Si", "Si", "Si", "Si", "Si", "Si", "Zr", "Si", "Zr", "Si", "Si", "Si", "Si", "Si", "Si", "Si", "Si", "Si", "Si", "Si", "Si", "Zr", "Zr", "Zr", "Ga", "Ga", "Zr", "Zr", "Ga", "Zr", "Zr", "Zr", "Zr", "Ga", "Ga", "Ga", "Zr", "Zr", "Zr", "Zr", "Zr", "Zr", "Ga", "Ga", "Ga", "Zr", "Zr", "Zr", "Zr", "Zr", "Zr", "Ga", "Ga", "Ga", "Zr", "Zr", "Zr"], "cartesian_positions_angstrom": [[-7.669, 2.254, -15.362], [-12.177, -1.125, -15.229], [-3.226, 5.538, -15.316], [-6.018, -0.043, -14.947], [-1.544, 3.26, -14.758], [-10.468, 3.207, -14.77], [-8.771, -1.06, -14.662], [-4.263, 2.248, -14.591], [-13.241, 2.239, -14.538], [-6.09, 4.44, -13.057], [-4.265, -0.12, -13.072], [-13.228, -0.133, -12.874], [-8.616, 3.18, -12.852], [-1.585, 1.005, -12.731], [-10.565, 0.967, -12.671], [-6.591, 1.205, -12.425], [-11.284, -2.351, -12.294], [-2.566, 4.446, -12.25], [-8.519, -0.9, -12.043], [-13.285, 2.31, -11.944], [-3.974, 2.062, -11.872], [-3.445, -0.081, -10.76], [-5.121, 3.599, -10.644], [-9.946, 2.685, -10.532], [-1.055, 2.906, -10.533], [-12.043, -0.407, -10.475], [-13.349, -2.527, -10.415], [-8.324, 0.974, -10.47], [-7.718, 4.092, -10.181], [-3.842, 0.004, -8.384], [-5.683, 3.3, -8.32], [-1.867, 3.3, -8.295], [-9.732, 3.256, -8.209], [-11.567, -0.011, -8.213], [-0.022, 0.04, -8.199], [-7.762, 0.035, -8.329], [-5.778, 1.07, -7.517], [-3.799, 4.454, -7.515], [-13.466, 1.118, -7.458], [-1.958, 1.109, -7.447], [-7.725, 4.418, -7.488], [-9.648, 1.06, -7.413], [-11.578, -2.207, -7.408], [-7.693, 4.442, -5.104], [-3.846, 4.442, -5.104], [-5.77, 1.11, -5.104], [0.0, 4.442, -5.104], [-1.923, 1.11, -5.104], [-9.616, 1.11, -5.104], [-11.539, -2.221, -5.104], [-5.77, -1.11, -4.318], [-1.923, 5.552, -4.318], [-3.846, 2.221, -4.318], [-11.539, 2.221, -4.318], [0.0, 2.221, -4.318], [-7.693, 2.221, -4.318], [-9.616, -1.11, -4.318], [-5.77, -1.11, -1.963], [-1.923, 5.552, -1.963], [-3.846, 2.221, -1.963], [-11.539, 2.221, -1.963], [0.0, 2.221, -1.963], [-7.693, 2.221, -1.963], [-9.616, -1.11, -1.963], [-3.846, 0.0, -1.178], [0.0, 6.662, -1.178], [-1.923, 3.331, -1.178], [-9.616, 3.331, -1.178], [-11.539, 0.0, -1.178], [-5.77, 3.331, -1.178], [-7.693, 0.0, -1.178], [-3.846, 0.0, 1.178], [0.0, 6.662, 1.178], [-1.923, 3.331, 1.178], [-9.616, 3.331, 1.178], [-11.539, 0.0, 1.178], [-5.77, 3.331, 1.178], [-7.693, 0.0, 1.178], [-1.923, 1.11, 1.963], [-11.539, -2.221, 1.963], [0.0, 4.442, 1.963], [-7.693, 4.442, 1.963], [-9.616, 1.11, 1.963], [-3.846, 4.442, 1.963], [-5.77, 1.11, 1.963], [-1.923, 1.11, 4.318], [-11.539, -2.221, 4.318], [0.0, 4.442, 4.318], [-7.693, 4.442, 4.318], [-9.616, 1.11, 4.318], [-3.846, 4.442, 4.318], [-5.77, 1.11, 4.318], [0.0, 2.221, 5.104], [-9.616, -1.11, 5.104], [-11.539, 2.221, 5.104], [-5.77, -1.11, 5.104], [-7.693, 2.221, 5.104], [-1.923, 5.552, 5.104], [-3.846, 2.221, 5.104], [-1.862, 5.517, 7.403], [-11.492, 2.172, 7.428], [-3.899, 2.21, 7.419], [-13.477, -1.117, 7.467], [-5.823, -1.125, 7.463], [-7.746, 2.191, 7.51], [-9.603, -1.171, 7.591], [-3.832, -0.042, 8.068], [-1.99, 3.309, 8.183], [-13.342, 3.333, 8.26], [-5.818, 3.282, 8.284], [-11.571, -0.021, 8.288], [-9.653, 3.236, 8.458], [-7.677, 0.003, 8.454], [-2.044, 0.152, 10.071], [-2.681, 4.135, 10.299], [-5.044, -1.103, 10.335], [-11.836, 0.489, 10.577], [-12.67, -3.213, 10.648], [-6.022, 2.952, 10.6], [-10.391, 2.594, 10.719], [-7.584, -0.14, 10.88], [-9.075, -1.939, 11.165], [-4.399, 1.316, 11.238], [-0.492, 4.764, 11.27], [-2.189, 2.291, 11.661], [-7.7, 2.412, 12.194], [-12.206, -0.981, 12.39], [-3.239, -0.819, 12.476], [-9.693, 0.433, 12.573], [-0.628, 0.368, 12.928], [-4.762, 3.608, 12.85], [-7.688, -1.871, 13.343], [-12.208, 1.564, 13.426], [-10.298, 3.683, 13.356], [-5.903, 0.276, 13.353], [-3.288, 1.442, 13.724], [-1.35, 3.715, 13.786], [-7.627, 2.414, 14.977], [-12.131, -0.865, 15.075], [-3.154, -0.914, 15.195], [-10.361, 1.438, 15.276], [-5.908, 4.764, 15.31], [-1.409, 1.429, 15.495], [-8.677, -0.854, 15.739], [-13.175, 2.469, 15.894], [-4.216, 2.534, 15.989], [-5.922, 0.388, 17.054], [-10.391, 3.75, 16.994], [-1.438, 3.751, 17.147], [-4.174, 4.805, 17.626], [-8.632, 1.462, 17.443], [-13.124, -1.87, 17.544], [-6.91, 3.773, 17.834], [-11.384, 0.467, 17.859], [-2.44, 0.442, 17.962], [-4.154, 2.438, 19.291], [-8.623, -0.859, 19.151], [-13.132, 2.448, 19.231], [-2.434, 4.777, 19.64], [-6.918, 1.442, 19.539], [-11.385, -1.864, 19.505], [-5.182, -0.823, 20.068], [-9.626, 2.506, 19.955], [-0.662, 2.495, 20.051]]}}], "notes_on_the_results": {"notes": ["in 2 of its 3 cells the two crystals have mixed, so the interface isn't abrupt: the barrier there is that of the mixed layer found, and not of the contact's own crystal and face, and the interface energy includes the heat of that reaction, as far as this thin cell and short search let it go", "the search could add or remove atoms at the chemical potentials given, as if from a reservoir, and the interface energy includes what that gained; had the two crystals been their only source, with pure elements left over, the same cells would give 0.25 J/m², or less if those elements reacted in turn"]}, "run_times": ["structure search with the learned potential PET-MAD, 3 runs (148 to 187 atoms): 565 to 1,477 s each on 16 vCPUs (AMD EPYC, Intel Xeon).", "r²SCAN relaxation in our DFT code, 3 runs (148 to 187 atoms): 189 to 513 s each on 16 vCPUs (AMD EPYC).", "r²SCAN single point in our DFT code (187 atoms): 767 s on 16 vCPUs (AMD EPYC).", "r²SCAN single point in our DFT code, 2 runs (148 to 164 atoms): 66 to 115 s each on 16 vCPUs (AMD EPYC)."]}